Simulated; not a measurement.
{"formula": "AgBiCu2F8", "space_group": "I422", "property": "lattice thermal conductivity", "of": {"temperature_K": 300}, "method": {"name": "the phonons' Boltzmann equation with three-phonon, four-phonon and isotope scattering but none by spins, and wave-like tunnelling between branches, on forces from r²SCAN", "program": "The DFT code, phono3py 4.13 and FourPhonon 1.3, with our own scripts for the force constants", "known_error": "In our tests near 300 K, some in PBEsol, crystals that were too anharmonic for this method or had imaginary modes came out at 0.3 to 4 times the measured value."}, "notes": ["The crystal is taken as perfectly ordered, and any mixing of its elements on one kind of site, as in a solid solution, would usually lower the conductivity, and greatly if their masses differ widely.", "The forces are those of the antiferromagnetic state that was calculated, at 0 K. Heat that the spins carry is left out, and so is their scattering of phonons. That scattering would lower the lattice's part, above all where the spins are disordered. In our test at 300 K, MnF₂, MnO and MnTe, and NiO and Fe₂O₃ with a U, came out at 0.7 to 1.4 times their measured conductivities, but Cr₂O₃ at 3.4 times.", "Wavevectors q are in the reciprocal axes of the conventional cell.", "The vibrations are calculated without spin–orbit coupling, which can shift them with such heavy atoms.", "The remaining notes are on the crystal's structure and ground state.", "With spin–orbit coupling a gap in r²SCAN is usually too narrow, so it needn't be nearer the real one than the gap without.", "r²SCAN can choose the wrong magnetic order, or give one to a crystal that really has none."], "caution": "Some of these results are doubtful; see the notes after them.", "structure": {"cell": {"a": 5.546, "c": 10.474}, "sites": [["Ag", "2a", 0, 0, 0], ["Bi", "2b", 0, 0, 0.5], ["Cu", "4d", 0, 0.5, 0.25], ["F", "16k", 0.1623, 0.3146, 0.625]], "relaxed_in": "r²SCAN", "starting_structure": "a calculated one, made by putting other elements into a structure from the Materials Project or the Crystallography Open Database and relaxing it with the learned potential PET-OMat"}, "values": {"conductivity_W_per_m_K": null}, "ground_state": {"method": "r²SCAN", "program": "dft", "energy_above_hull_meV_per_atom": 1, "magnetic_order": "antiferromagnetic"}, "notes_on_the_results": {"notes": ["The conductivity isn't settled, since at 300 K the calculated widths of its phonons are on average 9.4% of their frequencies, and we trust this perturbation theory only up to 8%. The fitted force constants give no imaginary phonon.", "The solution itself came to 1.00 W/(m K), as a mean over directions. That and the figures below may be far off, and count as no values. In our tests, crystals that were too anharmonic mostly came out at 0.4 to 0.9 times their measured conductivities, but CuI at 4 times. The force constants were fitted to the forces in 58 randomly displaced supercells, with Born charges found by perturbation theory with PBEsol+U, on the crystal as relaxed in that, with a U of 7 eV on Cu.", "By direction, the solution came to 1.01 W/(m K) in the plane of a and b, and 0.96 along c.", "The heat capacity is 2.73 MJ/(m³ K). In displacements as large as classical thermal motion's, the cubic forces are 23% of the harmonic ones. The strongest bonds set that figure, which says little of a loosely held atom. Over all the modes, most of which carry little heat, the phonons' widths are on average 9.4% of their frequencies. Four-phonon collisions make 35% of the scattering of those that carry the heat.", "Half of the heat is carried by phonons below 43 cm⁻¹, and nine tenths below 233, in a spectrum that reaches 543 and whose widest gap runs from 405 to 439. Half is carried by free paths of over 2.2 nm, in modes that hold 2.1% of the heat capacity. Half is carried by phonons that are faster than 1.7 km/s, and half by those that live longer than 1.3 ps. These medians follow whichever modes still carry the heat, so more scattering can raise them.", "By frequency, in steps of 50 cm⁻¹ from zero, the shares of the heat are 55, 20, 7, 4, 5, 2 and 2%, with 4% above 350. By branch, counted from the lowest at each wavevector, the first 6 carry 18, 32, 12, 3, 2 and 4%, and the other 30 together 29%.", "These are the 8 modes with the largest shares of the heat on this mesh of 810 wavevectors, each with its number of equivalent wavevectors, its frequency, speed and lifetime, and their joint share: branch 2 at q = (1/9, 0, 1/5), ×8, 18 cm⁻¹, 2.0 km/s, 11 ps, 3.4%; branch 2 at q = (1/9, 0, 0), ×4, 14 cm⁻¹, 2.1 km/s, 16 ps, 3.3%; branch 3 at q = (1/9, 0, 0), ×4, 26 cm⁻¹, 3.9 km/s, 4.1 ps, 2.8%; branch 2 at q = (1/9, 1/9, 1/5), ×8, 23 cm⁻¹, 2.0 km/s, 10 ps, 2.8%; branch 3 at q = (0, 0, 1/5), ×2, 31 cm⁻¹, 4.8 km/s, 5.2 ps, 2.5%; branch 2 at q = (2/9, 1/9, 1/5), ×16, 32 cm⁻¹, 1.9 km/s, 5.0 ps, 2.2%; branch 2 at q = (1/9, 1/9, 0), ×4, 18 cm⁻¹, 1.9 km/s, 15 ps, 2.1%; branch 2 at q = (2/9, 1/9, 0), ×8, 29 cm⁻¹, 2.0 km/s, 6.4 ps, 1.5%. The modes nearest Γ also stand for the longer waves that the mesh misses, so their shares, and those of the lowest frequencies, depend on the mesh. The four-phonon rates are sampled at random, so the lifetime and share of a mode that is scattered mostly that way can be far off.", "It would be 37% higher without four-phonon scattering, the same with one isotope of each element, and 1% lower by relaxation times, which treat every collision as resisting the flow. Tunnelling between modes gives 48% of it, or 0.48 W/(m K), which is left out of the shares of the heat above. Our own correction for the longest sound waves, which phono3py's mesh samples poorly, gives 5% of the conductivity. In grains of 100 nm, whose walls scatter every phonon, it is 0.96 W/(m K), or 96% as much. That includes 0.48 W/(m K) of tunnelling, which was calculated again with the walls' scattering added to the modes' widths. Of the heat in those grains, tunnelling aside, half is carried below 47 cm⁻¹ and nine tenths below 238, and the lowest three branches carry 59%. With tunnelling, the conductivity within such a grain is 0.97 W/(m K) along a, 0.97 along b and 0.93 along c. Tunnelling isn't calculated again for the mean values without four-phonon scattering and with one isotope of each element, but is held at 0.48 W/(m K).", "By the fitted force constants, the lowest optical mode at Γ is 53 cm⁻¹, with 87% of its kinetic energy on F; and the lowest mode of the waves that double the cell, at the zone-boundary point q = (0, 0, 1), is 24 cm⁻¹, moving the atoms mostly perpendicular to c, with 57% of its kinetic energy on F, 28% on Bi and 10% on Ag. Under 40 cm⁻¹ the fit can be off by tens of cm⁻¹, and can hide a weak instability. A mode can be low because its atoms are heavy, so these shares needn't show which atom is held most loosely.", "At 300 K its phonons are strongly damped. Heat then also shifts their frequencies, which is left out, and can change the value by a third or more.", "A separate calculation of its harmonic spectrum, by frozen waves, found no imaginary mode at its own wavevectors.", "The remaining notes are on the crystal's structure and ground state.", "Without a U, the gap in r²SCAN of a compound with moments on an open d shell can be several times too narrow."]}, "run_times": {"this_property": ["Drawing of randomly displaced supercells: 2 s on 4 vCPUs (AMD EPYC).", "r²SCAN single point, 62 runs (spin-polarised): from 27 s (72 atoms, 12 k-points) to 2.5 min (120 atoms, 6 k-points) on 16 vCPUs (AMD EPYC), summing to 72 min.", "PBEsol+U single point, 4 runs (24 atoms, spin-polarised): from 12 s (16 k-points, light settings) to 25 s (36 k-points) on 4 vCPUs (AMD EPYC), summing to 71 s.", "PBEsol+U search for the lowest filling of the orbitals, 2 runs (24 atoms, 8 k-points, spin-polarised, light settings): 8 to 25 s each on 4 vCPUs (AMD EPYC).", "PBEsol+U relaxation, 2 runs (24 atoms, spin-polarised): 19 s (36 k-points, 7 steps) and 25 s (128 k-points, 2 steps) on 16 vCPUs (AMD EPYC).", "PBEsol+U single point with band energies, 2 runs (24 atoms, 128 k-points, spin-polarised): 18 s (bands at 43 k-points) and 36 s (bands at 34 k-points) on 16 vCPUs (AMD EPYC).", "PBEsol+U DFPT permittivity and Born charges with their ground state (24 atoms, 64 k-points, further k-points of its own for the field's response, spin-polarised): 52 s on 16 vCPUs (AMD EPYC).", "phono3py and FourPhonon, phonon Boltzmann transport with three-phonon scattering and randomly sampled four-phonon processes, after a fit of force constants to given forces (12 atoms, 810 three-phonon q-points): 4.7 min on 16 vCPUs (AMD EPYC).", "Together these used 21 vCPU-hours."]}}